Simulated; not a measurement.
{"formula": "KSbP2Se6", "space_group": "P2_1", "property": "spin–orbit splittings at the band edges", "method": {"name": "r²SCAN with spin–orbit coupling", "program": "dft", "known_error": "In our tests on 11 semiconductors with no atom heavier than tellurium, r²SCAN's split-off energies were typically 5% under the measured ones (in Carrier and Wei, arXiv:cond-mat/0403409), while its gaps are usually too narrow, and its spin splittings have had only one test against measurement (Sakano et al., arXiv:1205.3005)."}, "notes": ["The bands, and so the gap, were made self-consistent with spin–orbit coupling, with no atom moved.", "Coordinates of k are in the reciprocal axes of the conventional cell.", "The remaining notes are on the crystal's structure and ground state.", "The gap in r²SCAN+rVV10 is typically 20 to 30% too narrow, by our tests."], "structure": {"cell": {"a": 6.887, "b": 7.966, "c": 10.01, "beta": 91.14}, "sites": [["K", "2a", 0.1908, 0, 0.0034], ["Sb", "2a", 0.3165, 0.7153, 0.4862], ["P", "2a", 0.1917, 0.2957, 0.323], ["P", "2a", 0.2985, 0.5069, 0.1932], ["Se", "2a", 0.0795, 0.7034, 0.7617], ["Se", "2a", 0.0854, 0.7039, 0.2268], ["Se", "2a", 0.1547, 0.4146, 0.5245], ["Se", "2a", 0.3346, 0.4134, -0.0036], ["Se", "2a", 0.417, 0.0978, 0.3225], ["Se", "2a", 0.4352, 0.0854, 0.6929]], "relaxed_in": "r²SCAN+rVV10", "starting_structure": "a measured one from the Crystallography Open Database"}, "values": {"r²SCAN_gap_without_the_coupling_eV": 2.09, "r²SCAN_gap_with_the_coupling_eV": 1.98, "valence_top_at": "near k = (0.42, 0, −0.04)", "conduction_bottom_at": "near k = (0.29, 0, 0.38)", "valence_spin_splitting_meV": 35, "valence_spin_splitting_coefficient_α_eV_Å": 0.3, "conduction_spin_splitting_meV": 84}, "ground_state": {"method": "r²SCAN+rVV10", "program": "dft", "energy_above_hull_meV_per_atom": 0, "magnetic_order": "none"}, "notes_on_the_results": {"notes": ["Without the coupling, neither edge is a threefold level that lies clear of the other bands, so no split-off energy is given.", "Spins at the valence edge: the band's two branches lie 35 meV apart. The edge lies 0.081 Å⁻¹ from the zone-boundary point k = (0.5, 0, 0), where time reversal makes them meet, and 15 meV higher than the band there. Near that point they part by 2αk, with a linear coefficient α of 0.30 eV Å roughly along [1 0 0] and next to nothing across it. The spins keep mostly to one axis, roughly along [2 0 −3]. Their component along it makes up 98% of their squared length, with each direction of k weighted by its splitting squared. Rashba's pattern makes up 39% of the spins' squared length, with the same weights.", "Spins at the conduction edge: the band's two branches lie 84 meV apart, with their spins roughly along [3 0 −1]. The edge is a valley away from the k-points at which time reversal makes them meet, so it has no linear coefficient. Of such points the band comes nearest to the edge at the zone-boundary point k = (0, 0.5, 0.5), 78 meV higher, near which its branches part by 2αk, with α of 0.29 eV Å along [0 1 0] and next to nothing across it."]}, "run_times": {"this_property": ["r²SCAN single point (20 atoms, 24 k-points): 21 s on 4 vCPUs (Intel Xeon 6975P-C).", "r²SCAN single point (20 atoms, 72 k-points): 12 s on 16 vCPUs (AMD EPYC).", "r²SCAN single point with band energies (20 atoms, 24 k-points, bands at 55 k-points): 20 s on 16 vCPUs (AMD EPYC).", "r²SCAN single point with band energies, 2 runs (20 atoms, 24 k-points): 32 s (bands at 10 k-points) and 55 s (bands at 16 k-points) on 4 vCPUs (Intel Xeon 6975P-C).", "r²SCAN+SOC single point with band energies (20 atoms, 24 k-points, with a search for the band edges over many further k-points): 3.1 min on 16 vCPUs (AMD EPYC).", "Together these used 66 vCPU-minutes."]}}